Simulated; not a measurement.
{"material": "P6₃/mmc Zr(0001) on R-3m PtCoO₂(0001)", "family": "joints between two conductors", "design": {"substrate": "PtCoO2", "film": "Zr", "fit": 1}, "method": "One abrupt interface between two stoichiometric slabs in vacuum, at 0 K, with the film strained to the substrate. Indices are on the axes of each space group's standard setting. Each crystal was relaxed beforehand in r²SCAN+rVV10 in VASP. The learned potential PET-MAD ranked its faces and endings, and with D3 chose the arrangement, and but for magnetic metals and some other magnets set the film's thinning and inner displacements and each slab's far face, which DFT holds as they are. r²SCAN+rVV10 in our DFT code (PAW, 480 eV, dipole correction) relaxed up to 6 Å on each side of the interface, and the same atoms of each slab alone, for up to three pairs of endings. The values are those of the pair with the highest work of separation less the cost of its two cuts, which is the potential's less what the bare slabs gain in DFT.", "check_against_measurements": {"summary": "The works were compared with published values for 30 pairs. The 6 pairs of solid elements, whose values rest on estimated surface energies, were 0.27 J/m² off (root mean square), but the 24 of a metal on a carbide, nitride or boride, mostly measured as liquid drops and then raised by 28% (the median by which the solid metals' calculated surface energies exceed their liquids' measured surface tensions), were 1.3 J/m² too high on average, and their differences hardly beat predicting none (1.15 against 1.26 J/m²). The work functions of 41 faces, nearly all of elements, were 0.31 eV off, and 0.11 eV too low on average. Works between other compounds, and the distance, are unchecked. About a fifth of the library was added after this comparison: most of its magnets, ordered alloys and semimetals, every crystal of over 24 atoms, and those with Pr, Nd or a noble gas.", "properties": {"work of separation": {"bar": "missed, with an error in a change of 1.18 J/m², against a bar of 0.45 and 1.44 for predicting no change", "least_change_taken_as_resolved": "1.45 J/m²"}, "contact potential": {"bar": "missed, with an error in a change of 0.41 eV, against a bar of 0.30 and 0.82 for predicting no change", "least_change_taken_as_resolved": "0.45 eV"}}}, "warnings": ["Nothing tests how far the two crystals would react in time, or whether this interface could be grown. Other faces, endings or oxygen contents can give very different values."], "substrate": {"formula": "PtCoO2", "space_group": "R-3m", "lattice_lengths_A": [2.815, 2.815, 17.819], "face": "(0001)", "cells_in_the_ending": 1, "outer_planes_before_relaxing": "Pt, O at 2.0 Å, Co at 3.0 Å", "on_the_relaxed_bare_face": "each element's outermost atom lies at a depth of 0.0 Å for Pt, 2.0 Å for O and 3.0 Å for Co", "bare_work_function_eV": 5.27}, "film": {"formula": "Zr", "space_group": "P6_3/mmc", "lattice_lengths_A": [3.236, 3.236, 5.14], "face": "(0001)", "cells_in_the_ending": 1, "outer_planes_before_relaxing": "Zr, Zr at 2.6 Å", "note": "The lattice lengths are the unstrained crystal's, and the bare levels the strained film's.", "bare_work_function_eV": 4.38}, "fit": "3 cells of Zr(0001) on 4 of PtCoO₂(0001), with [01-10] along [1-210], in 27.5 Å² and 47 atoms; the film is strained by +0.4% and +0.4% in the plane and −0.2% along its normal", "values": {"work_of_separation_J_per_m2": 7.14, "shortest_distance_across_A": 2.5, "contact_potential_eV": -0.89}, "standard_errors": {}, "definitions": {"work_of_separation_J_per_m2": "The energy to part the interface into two relaxed slabs, with the film still strained.", "shortest_distance_across_A": "The shortest distance between an atom of the substrate and one of the film.", "contact_potential_eV": "The film's work function less the substrate's, on the bare faces that join."}, "search": ["the learned potential PET-MAD, with D3's dispersion, relaxed 32 placings of 2 pairs of endings, and has a work of separation of 6.79 J/m² for this one", "PtCoO₂ ends, before relaxing and in one cell of its face, in Pt, O at 2.0 Å, Co at 3.0 Å", "Zr ends, before relaxing and in one cell of its face, in Zr, Zr at 2.6 Å"], "other_endings": ["in the same DFT with PtCoO₂ ending in O, Co at 1.0 Å, O at 1.9 Å, which ranks 1.41 J/m² behind: contact potential −3.51 eV and work of separation 5.73 J/m², with a bare work function of 7.89 eV for PtCoO₂ and Zr–O nearest across (its joined cell's furthest atom, of Zr, moved 0.25 Å)"], "bonding": "shortest distance across 2.50 Å (Zr–Pt, the film's atom first); contacts within 1.17 times their covalent radii and 0.7 Å of both atoms' shortest: Zr–Pt 29.1 per nm² at 2.50–3.19 Å", "structure": {"cell_A": [[5.631, 0.0, 0.0], [-2.815, 4.876, 0.0], [0.0, 0.0, 35.84]], "symbols": "O Co O Pt O Co O Pt O Co O Pt O Co O Pt O Co O Pt O Co O Pt O Co O Pt O Co O Pt Zr Zr Zr Zr Zr Zr Zr Zr Zr Zr Zr Zr Zr Zr Zr", "substrate_atoms": 32, "positions_from_the_learned_potential_A": [[1.41, 0.81, 6.77], [0.0, 1.62, 7.64], [-1.41, 2.44, 8.64], [4.22, 2.44, 10.61], [-1.41, 2.44, 12.6], [1.4, 0.81, 13.56], [-0.0, 1.63, 14.52], [-0.07, 1.74, 16.76], [0.0, 3.25, 6.77], [-1.41, 4.06, 7.64], [-2.81, 4.87, 8.64], [2.82, 4.88, 10.61], [-0.0, 0.0, 12.6], [-0.0, 3.25, 13.57], [-1.41, 4.07, 14.52], [-1.37, 4.02, 16.77], [4.23, 0.81, 6.77], [2.82, 1.62, 7.64], [1.41, 2.44, 8.64], [1.41, 2.44, 10.61], [1.4, 2.44, 12.6], [4.22, 0.82, 13.56], [2.81, 1.63, 14.5], [2.69, 1.51, 16.72], [2.82, 3.25, 6.77], [1.41, 4.06, 7.64], [0.0, 4.87, 8.64], [-0.0, 4.88, 10.61], [2.81, 0.0, 12.6], [2.81, 3.25, 13.56], [1.41, 4.07, 14.5], [1.57, 4.11, 16.71], [3.5, 2.2, 29.07], [4.44, 0.58, 26.65], [3.5, 2.2, 24.05], [4.44, 0.57, 21.5], [3.54, 2.26, 18.91], [0.68, 3.83, 29.07], [1.62, 2.2, 26.65], [0.69, 3.83, 24.05], [1.63, 2.19, 21.5], [0.58, 3.8, 18.94], [0.68, 0.58, 29.07], [-1.19, 3.83, 26.65], [0.69, 0.58, 24.05], [-1.2, 3.82, 21.53], [0.68, 0.56, 18.91]], "relaxed_positions_A": [[1.41, 0.81, 6.77], [0.0, 1.62, 7.64], [-1.41, 2.44, 8.64], [4.22, 2.44, 10.61], [-1.41, 2.44, 12.61], [1.4, 0.81, 13.58], [0.0, 1.62, 14.53], [-0.07, 1.79, 16.72], [0.0, 3.25, 6.77], [-1.41, 4.06, 7.64], [-2.81, 4.87, 8.64], [2.82, 4.88, 10.61], [-0.0, -0.0, 12.61], [0.0, 3.25, 13.58], [-1.41, 4.06, 14.55], [-1.4, 4.04, 16.75], [4.23, 0.81, 6.77], [2.82, 1.62, 7.64], [1.41, 2.44, 8.64], [1.41, 2.44, 10.61], [1.41, 2.44, 12.61], [4.22, 0.81, 13.57], [2.82, 1.62, 14.53], [2.73, 1.44, 16.72], [2.82, 3.25, 6.77], [1.41, 4.06, 7.64], [0.0, 4.87, 8.64], [-0.0, 4.88, 10.61], [2.81, -0.0, 12.61], [2.82, 3.25, 13.58], [1.41, 4.06, 14.53], [1.61, 4.07, 16.72], [3.31, 2.38, 29.09], [4.25, 0.75, 26.66], [3.31, 2.38, 24.06], [4.25, 0.77, 21.45], [3.33, 2.45, 18.94], [0.49, 4.0, 29.09], [1.44, 2.38, 26.66], [0.5, 4.0, 24.06], [1.43, 2.4, 21.45], [0.43, 4.03, 18.93], [0.49, 0.75, 29.09], [-1.38, 4.0, 26.66], [0.5, 0.75, 24.06], [-1.38, 4.03, 21.56], [0.51, 0.73, 18.92]], "largest_force_eV_per_A": 0.033}, "run_times": ["structure search with the learned potential PET-MAD and D3 (47 atoms): 111 s on 16 vCPUs (AMD EPYC).", "r²SCAN+rVV10 relaxation of a slab in our DFT code, 4 runs (32 to 47 atoms): 50 to 240 s each on 16 vCPUs (AMD EPYC).", "r²SCAN+rVV10 single point of a slab in our DFT code, 4 runs (32 to 47 atoms): 40 to 159 s each on 16 vCPUs (AMD EPYC).", "r²SCAN+rVV10 relaxation of a slab in our DFT code (15 atoms): 62 s on 16 vCPUs (AMD EPYC).", "r²SCAN+rVV10 single point of a slab in our DFT code (15 atoms): 45 s on 16 vCPUs (AMD EPYC)."]}